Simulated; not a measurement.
{"formula": "Ti3Ag", "space_group": "Pm-3n", "property": "orbital make-up of the electronic states", "method": {"name": "r²SCAN, with Löwdin's projections of the states", "program": "our DFT code", "known_error": "In our tests on 61 crystals, our DFT code and VASP agreed within 0.05 eV on a centre and 1 point on a share nine times in ten, but another choice of orbitals often changes a share by 10 to 60% of itself, and typically moves a centre by 0.1 eV, or by 0.3 for an early metal's d and 0.7 for a metal's p."}, "notes": ["Our DFT code projects the states on free atoms' orbitals, made orthogonal by Löwdin's method, and our own script averages over energy, so counts and shares are approximate.", "A shell's centre is the mean energy of the middle 80% of its filled states, over all its element's atoms, and its marks are the means around their 10% and 90% points. Its count includes its share of the bonds, so a formally empty shell has one too.", "Energies are from the Fermi level, and states are counted down to −12 eV, or −17 for Ti 3d. A shell may have gaps between its marks, so its centre is a mean and needn't be a level. Weight in a distant band can pull a mark far out, and the centre too.", "Densities of states are of both spins, and are converged to about 5%, except beside narrow peaks and in dips. Those at the Fermi level are averaged over about 0.1 eV, so beside a steep edge they take in its tail.", "The rest of the states lies in shells that aren't named, such as most elements' outer s, or in no orbital, as between the atoms. Most metals' empty p shells aren't projected on, so their neighbours' counts and shares take in part of that weight."], "caution": "The crystal's structure or ground state is in some doubt; see the notes after the results.", "values": {"filled_shells": {"Ti 3d": {"electrons_per_atom": 3.0, "centre_eV": -1.09, "lower_mark_eV": -3.5, "upper_mark_eV": -0.3}, "Ag 4d": {"electrons_per_atom": 9.6, "centre_eV": -5.59, "lower_mark_eV": -5.8, "upper_mark_eV": -5.1}}, "states_at_the_fermi_level_per_eV_per_atom": 1.05, "mean_states_per_eV_per_atom_in_ranges_from_the_fermi_level": {"−1.5 to 0 eV": 1.34, "−0.3 to 0 eV": 0.97, "0 to 0.3 eV": 1.04, "0 to 1.5 eV": 1.16}, "shares_at_the_fermi_level_percent": {"Ti 3d": 86, "Ag 4d": 3, "the rest": 11}, "states_at_the_fermi_level_per_eV_per_atom_of_its_element": {"Ti 3d": 1.21, "Ag 4d": 0.11}}, "structure": {"cell": {"a": 5.127}, "sites": [["Ti", "6c", 0.25, 0, 0.5], ["Ag", "2a", 0, 0, 0]], "relaxed_in": "r²SCAN", "starting_structure": "a calculated one from the Alexandria database"}, "ground_state": {"method": "r²SCAN", "program": "our DFT code", "energy_above_hull_meV_per_atom": 58, "magnetic_order": "antiferromagnetic"}, "notes_on_the_results": {"notes": ["Within 1.5 eV of the Fermi level the density of states, per eV and atom and averaged over about 0.1 eV, is highest (2.06) at −0.75 eV. It stays above half of that from −1.38 to −0.33 eV. Within 1.5 eV of the Fermi level it is lowest (0.45) at the upper end of that range.", "The remaining notes are on the crystal's structure and ground state.", "DFT often gives a metal weak moments that the real one lacks, so this one's may not be real.", "In its magnetic order, a distortion shifts atoms by up to 0.02 Å, which is averaged out in the structure that is given."]}, "run_times": {"this_property": ["Our DFT code, r²SCAN single point with density of states (16 atoms, 6×6×6 k-mesh, 11×11×11 k-mesh for the density of states, spin-polarised): 1.8 min on 16 vCPUs (Intel Xeon)."]}}